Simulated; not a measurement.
{"formula": "Au2Ga2SeS3", "space_group": "C2", "property": "piezoelectric response", "method": {"name": "r²SCAN, from the Berry phases and stresses of strained cells, the Born charges and the vibrations at Γ, at 0 K", "program": "dft", "known_error": "In our tests of r²SCAN on three crystals like wurtzite, d₃₃ was 2 to 20% from the measured one, and a soft crystal's coefficients, or those whose electrons' and atoms' parts largely cancel, can be much further off."}, "notes": ["The values leave out spin–orbit coupling.", "The remaining notes are on the crystal's structure and ground state.", "The gap in r²SCAN is typically 20 to 30% too narrow, by our tests."], "caution": "The crystal's structure or ground state is in some doubt; see the notes after the results.", "values": {"largest_longitudinal_e_C_per_m2": null, "largest_longitudinal_d_pC_per_N": null, "largest_shear_d_pC_per_N": null, "size_of_hydrostatic_d_pC_per_N": null, "largest_longitudinal_g_mV_m_per_N": null, "largest_thickness_coupling_k2_percent": null, "largest_shear_thickness_coupling_k2_percent": null, "largest_clamped_film_e31f_C_per_m2": null, "largest_harvesting_figure_GPa": null, "e_C_per_m2": null, "d_pC_per_N": null}, "structure": {"cell": {"a": 11.55, "b": 5.893, "c": 5.973, "beta": 118.02}, "sites": [["Au", "4c", 0.1381, 0, 0.9111], ["Ga", "4c", 0.1252, 0.6485, 0.3645], ["Se", "2a", 0, 0.4197, 0], ["S", "2b", 0, 0.8687, 0.5], ["S", "4c", 0.2265, 0.3803, 0.6779]], "relaxed_in": "r²SCAN", "starting_structure": "a calculated one from the Open Quantum Materials Database"}, "ground_state": {"method": "r²SCAN", "program": "dft", "energy_above_hull_meV_per_atom": 100, "magnetic_order": "none"}, "notes_on_the_results": {"notes": ["No reliable coefficients were found. The lowest vibration at Γ has a frequency of 12i cm⁻¹, which is within its error of zero, so the calculation can't tell whether the crystal would distort. That vibration's kinetic energy is 92% Au.", "The remaining notes are on the crystal's structure and ground state.", "The crystal's relaxation moved far from the starting structure."]}, "run_times": {"this_property": ["r²SCAN DFPT Γ-point phonons, permittivity and Born charges with their ground state (8 atoms, 96 k-points, 216-point k-mesh for the density and further k-points of its own for the field's response): 49 s on 16 vCPUs (AMD EPYC).", "r²SCAN DFPT Γ-point phonons with their ground state (8 atoms, 300 k-points): 92 s on 16 vCPUs (Intel Xeon).", "Together these used 38 vCPU-minutes."]}}